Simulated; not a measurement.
{"formula": "YbClF", "space_group": "P4/nmm", "property": "Raman spectrum", "method": {"name": "harmonic modes at Γ, from force constants, Born charges and Raman tensors by perturbation theory in r²SCAN, with Placzek's formula for a powder's areas at 532 nm and 300 K, off resonance", "program": "The DFT code, with our own scripts for the modes, their symmetries and their areas", "known_error": "In our tests on 40 insulators, half of 110 measured Raman lines were met within 1.4%, and nine in ten within 7%; the line of largest area was the one that is measured strongest in 8 of 10 crystals (whose spectra we took from memory), and no efficiency was set against a measured one."}, "notes": ["Strongest means of largest area. Widths aren't calculated, and a narrow line may stand taller.", "Only a few kinds of bond are examined in naming a mode's motion, so it may also stretch others.", "The values leave out spin–orbit coupling.", "The remaining notes are on the crystal's structure and ground state.", "r²SCAN binds trivalent Yb too weakly, by about 0.6 eV for each Yb atom beyond its usual error, and divalent YbCl₂ by 0.4, in our tests against measurement.", "r²SCAN puts ytterbium's filled 4f states too high, so the real gap may be much wider than r²SCAN's.", "With spin–orbit coupling a gap in r²SCAN is usually too narrow, so it needn't be nearer the real one than the gap without."], "caution": "Some of these results are doubtful; see the notes after them.", "structure": {"origin_choice": 2, "cell": {"a": 3.883, "c": 6.83}, "sites": [["Yb", "2c", 0.25, 0.25, 0.2045], ["Cl", "2c", 0.25, 0.25, 0.6445], ["F", "2a", 0.75, 0.25, 0]], "relaxed_in": "r²SCAN", "starting_structure": "a calculated one from the Materials Project"}, "values": {"lines_allowed_by_symmetry": 6, "strongest_line_cm-1": 122, "strongest_line_percent_of_area": 71, "strongest_line_efficiency_1e-9_per_cm_per_sr": 400, "total_efficiency_1e-9_per_cm_per_sr": 570, "lines": [{"frequency_cm-1": 78, "symmetry": "Eg", "area_percent_of_strongest": "<1", "kinetic_energy_and_motion": "Yb 97%"}, {"frequency_cm-1": 122, "symmetry": "A1g", "area_percent_of_strongest": 100, "kinetic_energy_and_motion": "Yb 98%"}, {"frequency_cm-1": 188, "symmetry": "Eg", "area_percent_of_strongest": 3, "kinetic_energy_and_motion": "Cl 97%"}, {"frequency_cm-1": 212, "symmetry": "A1g", "area_percent_of_strongest": 30, "kinetic_energy_and_motion": "Cl 98%"}, {"frequency_cm-1": 262, "symmetry": "B1g", "area_percent_of_strongest": 2, "kinetic_energy_and_motion": "F 100%; stretches Yb–F"}, {"frequency_cm-1": 330, "symmetry": "Eg", "area_percent_of_strongest": 7, "kinetic_energy_and_motion": "F 99%; stretches Yb–F"}], "optical_modes_by_where_symmetry_allows_them": {"Raman": "2A1g + B1g + 3Eg", "infrared": "2A2u + 2Eu"}, "mean_electronic_permittivity": 3.84}, "ground_state": {"method": "r²SCAN", "program": "dft", "energy_above_hull_meV_per_atom": 0, "magnetic_order": "none"}, "notes_on_the_results": {"notes": ["In the vibration at 122 cm⁻¹, with the largest move of an atom taken as 0.1 Å, the first-order changes of length include +0.06 Å for Yb–F (2.39 Å long) and −0.13 to −0.02 Å for Yb–Cl (2.93 to 3.01 Å long, and changing most at 3.01).", "The Raman tensors hadn't quite settled with the k-points and the real-space grids. The DFT code bounds their error by 17% of the largest entry, and a strength goes as their square.", "With a least direct gap of only 0.98 eV in r²SCAN, the Raman strengths are rough, and in our test a gap of 1.2 eV gave ZnO the wrong strongest line. They grow fast as a gap narrows, so any error in the gap shows in them, and a laser of 2.33 eV that is near the real gap, or above it, gives other strengths, by resonance.", "A separate calculation of its harmonic spectrum, by frozen waves, found no imaginary mode at its own wavevectors."]}, "run_times": {"this_property": ["r²SCAN DFPT Γ-point phonons, permittivity and Born charges with their ground state (6 atoms, 192 k-points, 384-point k-mesh for the field's response in a reduced basis, 864-point k-mesh for the sum of the electric susceptibility): 99 s on 16 vCPUs (AMD EPYC).", "r²SCAN DFPT Raman tensors and χ⁽²⁾ with their ground state, 2 runs (6 atoms): 2.2 min (320 k-points, 384-point k-mesh for the field's response in a reduced basis) and 2.2 min (144 k-points, 144-point k-mesh for the field's response in a reduced basis) on 16 vCPUs.", "Together these used 97 vCPU-minutes."]}}